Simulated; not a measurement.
{"formula": "ZnP2", "space_group": "P2_1/c", "property": "point defect", "of": {"defect": "As on P's site", "site": ["P", "4e", 0.3756, 0.573, 0.7165]}, "method": {"name": "r²SCAN supercell at one k-point, searched from several starting structures in PBEsol, corrected for its size, and set against HSE06's band edges, with the energies of the states that are stable or nearly so from a larger supercell of 96 atoms", "program": "VASP 6.6.1, with our DFT code for the band edges and the permittivity, and pydefect 0.10.1 for the correction", "known_error": "This sort of defect wasn't checked systematically, but donors' levels deeper than 0.1 eV were 0.4 eV from measured ones on average, and anion vacancies' 0.6 eV; formation energies were 0.5 eV off for Schottky and Frenkel pairs, nearly all in halides, and a like calculation of neutral oxygen vacancies was 0.8 eV off; those tests had no larger supercell."}, "caution": "Some of these results are doubtful; see the notes after them.", "structure": {"cell": {"a": 8.811, "b": 7.264, "c": 7.533, "beta": 102.34}, "sites": [["Zn", "4e", 0.082, 0.2471, 0.3945], ["Zn", "4e", 0.3923, 0.5962, 0.2243], ["P", "4e", 0.0766, 0.744, 0.8948], ["P", "4e", 0.2351, 0.5191, 0.44], ["P", "4e", 0.242, 0.5157, 0.9282], ["P", "4e", 0.3756, 0.573, 0.7165]], "relaxed_in": "r²SCAN", "starting_structure": "a calculated one from the Materials Project"}, "values": {"host_band_gap_eV": 1.45, "stable_charges": [0], "transition_levels": [], "formation_energy_with_fermi_level_at_valence_band_top_eV": {"0": 0.07, "-2": 3.68}, "formation_energy_with_fermi_level_in_mid_gap_eV": 0.07, "growth_for_these_energies": {"favours_the_defect": "most", "chemical_potentials_from_elements_at_0_K_eV": {"As": -0.23, "P": -0.39}, "in_equilibrium_with": ["solid ZnAs₂ from the Materials Project"]}}, "ground_state": {"method": "r²SCAN", "program": "our DFT code", "energy_above_hull_meV_per_atom": 0, "magnetic_order": "none"}, "notes_on_the_results": {"notes": ["Charges from +2 to −2 were calculated, in a supercell of 48 atoms whose images lie 10.3 Å apart. There, at one mean-value k-point, away from Γ, VASP relaxed 61 defect structures with PBEsol, and then, with r²SCAN, the best at each charge that the defect held. A relaxation stops, often at its first step in the second functional, once it is predicted to gain under 4 meV more in the first or 8 meV in the second, and that gain is counted. One that runs out of steps may have up to 50 meV left. The size correction (after Kumagai and Oba) uses a static permittivity of 9.7 to 10.9 by axis. Each of three sites of P had its own search through the charges. The numbers here are for the site P4, on which the defect costs least in r²SCAN, to within 0.1 eV, in mid-gap. Of the four sites that P has, only three were calculated.", "Aligned by the mean electrostatic potential, HSE06's valence-band top lies 0.29 eV below r²SCAN's, and its conduction-band bottom 0.17 eV above r²SCAN's, whose gap is 0.98 eV with the supercell's settings. Unless it is said below, a deep level stays put while those edges move, so its depth changes by that edge's shift.", "With r²SCAN, VASP also relaxed the states that are stable or nearly so in a larger supercell, of 96 atoms whose images lie 12.6 Å apart, and corrected them likewise. That changed their energies by −0.01 eV at 0. The results include those changes, while the structures and any other state's energy are the first cell's. Counting from the valence-band top, the first cell alone gave no level in the gap.", "The defect is neutral at every Fermi level, with no level in the gap. No negative state was found to be stable in the gap (though the crossing (0/−2) lies only 0.36 eV inside the conduction band).", "At a charge of 0, it has 2 P at 2.32 Å and 2 Zn at 2.41 to 2.48 Å, where P had 2 P at 2.22 Å and 2 Zn at 2.35 to 2.41 Å.", "The levels on the other sites are only for information, and are from r²SCAN's energies in the first supercell, counted from HSE06's valence-band top. On P3 it costs 0.03 eV more in mid-gap, and has no level in the gap. On P1 it costs 0.17 eV more in mid-gap, and has no level in the gap.", "At a charge of −2, where it isn't stable, the last carriers may be the band's own, which only so small a cell holds near the defect. An electron that might trap itself beside it wasn't sought. Only the nearest neighbours are listed, so longer bonds may be left out. An element's sites are numbered in the order in which the structure lists them.", "Another form of this crystal is 1 meV per atom lower, so this one may be unstable to a distortion that this supercell can't hold.", "The remaining notes are on the crystal's structure and ground state.", "At its size, the gap in r²SCAN is typically 20 to 40% too narrow, by our tests, and can be under half the real one."]}, "run_times": {"this_property": ["Our DFT code, r²SCAN single point (24 atoms, 24 k-points): 12 s on 4 vCPUs (AMD EPYC).", "Our DFT code, HSE06 single point with band energies (24 atoms, 36 k-points, bands at 2 k-points): 2.0 min on 32 vCPUs (AMD EPYC).", "Our DFT code, r²SCAN single point with band energies (24 atoms, 40 k-points, bands at 4 k-points): 10 s on 16 vCPUs (AMD EPYC).", "Our DFT code, r²SCAN DFPT Γ-point phonons, permittivity and Born charges with their ground state (24 atoms, 54 k-points, 250-point k-mesh for the density and further k-points of its own for the field's response): 8.6 min on 16 vCPUs (AMD EPYC).", "pydefect, finite-size charge corrections, 61 runs: 2 to 5 s each on 4 vCPUs, summing to 2.6 min.", "Its runs, timed or not, include those on the perfect crystal, and any on an element, but not those behind its hull of competing phases."]}}